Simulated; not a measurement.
{"formula": "Ru3Sn7", "space_group": "Im-3m", "property": "relaxed structure and ground state", "method": {"name": "revPBE", "program": "dft", "in_general": "The crystal is relaxed with density functional theory in a plane-wave PAW code, using revPBE, a GGA functional, with spin. DFT starts from a learned potential's guess (PET-MAD or PET-OMat) where that lies near the starting structure, and from the starting structure too where the guess goes far. A few collinear magnetic orders are tried wherever a moment survives, and the relaxation keeps the starting symmetry unless such an order lowers it. All this is at 0 K, for perfectly ordered crystals, without zero-point energy, spin–orbit coupling, a Hubbard U or long-range dispersion forces."}, "values": {"volume_Å3_per_atom": 21.58, "density_g_per_cm3": 8.73, "formation_energy_eV_per_atom": -0.156, "band_gap_eV": 0.0, "magnetic_order": "none"}, "structure": {"cell": {"a": 9.521}, "sites": [["Ru", "12e", 0.3453, 0, 0], ["Sn", "12d", 0.25, 0, 0.5], ["Sn", "16f", 0.1608, 0.1608, 0.1608]], "relaxed_in": "revPBE", "starting_structure": "a measured one from the Crystallography Open Database", "before_relaxation": {"space_group": "Im-3m", "cell": {"a": 9.353}, "sites": [["Ru", "12e", 0.3451, 0, 0], ["Sn", "12d", 0.25, 0, 0.5], ["Sn", "16f", 0.1611, 0.1611, 0.1611]]}}, "measured": ["Measured at an unlisted temperature: a = 9.353 Å (Eriksson and Lanner, Acta Crystallographica E, 2001; COD 2200583). The relaxed volume is 5.5% larger. In the measured cell, the relaxed fractional coordinates put every atom within 0.01 Å of its measured place."], "notes_on_the_results": {"notes": ["Relaxed Ru₃Sn₇: space group Im-3m, 20 atoms in the primitive cell, 21.58 Å³ per atom, 8.73 g/cm³", "Neighbours: Ru has 8 Sn (4 at 2.79 and 4 at 2.80 Å) and 1 Ru at 2.95 Å. Sn1 has 4 Ru at 2.80 Å and 4 Sn at 3.37 Å. Sn2 has 3 Ru at 2.79 Å and 4 Sn (1 at 2.94 and 3 at 3.06 Å).", "Formation energy: −0.156 eV per atom, from hcp Ru (space group P6_3/mmc) and grey Sn (space group Fd-3m).", "Magnetism: no moments. No lower state came from starting with parallel spins.", "Band gap (revPBE): none, so it is a metal. The density of states at the Fermi level, averaged over about 0.1 eV, is 0.45 per eV per atom."]}, "run_times": {"this_calculation": ["revPBE single point, 5 runs (20 atoms): from 15 s (3×3×3 k-mesh, spin-polarised) to 29 s (6×6×6 k-mesh) on 4 vCPUs (Intel Xeon), summing to 1.8 min.", "revPBE relaxation (20 atoms, 4×4×4 k-mesh, 5 steps): 22 s on 4 vCPUs (Intel Xeon).", "revPBE relaxation (20 atoms, 5×5×5 k-mesh, 4 steps): 11 s on 16 vCPUs (AMD EPYC).", "revPBE single point with band energies (20 atoms, 5×5×5 k-mesh, bands at 29 k-points): 31 s on 4 vCPUs (Intel Xeon).", "Together these used 14 vCPU-minutes."]}}